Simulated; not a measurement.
{"title": "AsH₂* → AsH* + H*, at two bonded surface atoms (In–AsH₂ and As–H) on InAs(110)", "sort": "decomposition of an adsorbed fragment", "process": "epitaxy on InAs from the vapour, or its doping, pretreatment or contamination", "equation": "AsH₂* → AsH* + H*", "surface": "InAs(110): unreconstructed, and the face of cleavage rather than the usual one of growth. It is clean but for the reacting site. The site is two bonded surface atoms (In and As), of which the first bears AsH₂ and the second H. In the equation, * marks a group on the surface.", "series": [{"series": "decomposition of an adsorbed fragment, as the crystal changes (reaction: AsH₂* → AsH* + H*; face: (110); cover of the other sites: none; site: two bonded surface atoms; other atom's group: H)", "what_changes": "the crystal", "here": "InAs, at two bonded surface atoms (In–AsH₂ and As–H)"}, {"series": "decomposition of an adsorbed fragment, as the reaction changes (crystal: InAs; face: (110); cover of the other sites: none; site: two bonded surface atoms; other atom's group: H)", "what_changes": "the reaction", "here": "AsH₂* → AsH* + H*, at two bonded surface atoms (In–AsH₂ and As–H)"}], "method": {"slab": "The slab has 5 atomic layers, and was built at the bulk's r²SCAN+rVV10 lattice constants. Its lowest layer is held, as is the underside's ending of H. The top's reconstruction and cover were chosen, and weren't tested against others. For this record DFT relaxed all but the 24 held atoms of the slab's 76 (In₃₀As₃₁H₁₅), in a periodic cell of 12.90 by 12.17 Å at 90° (1.57 nm²) that is 25 Å high.", "dft": "Plane-wave PAW DFT in our DFT code, with a cutoff of 510 eV (around which the plane waves fade out), a 2×2 mesh of k-points shifted from Γ by 0.5 and 0.5 of a step, Gaussian smearing of 0.02 eV and a dipole correction. Structures were converged on r²SCAN+rVV10's own forces, to 0.03 eV/Å unless a doubt says otherwise, by our optimiser, in which a learned potential only chooses the next point. Each energy is then a single point with a search for lower electronic states, magnetic ones included. The values in HSE06-D3(BJ), rev-vdW-DF2, RPBE and ωB97M-V are such single points on r²SCAN+rVV10's structures, and not those methods' own minima or saddles. RPBE has no dispersion term, so can put a state that dispersion binds, as it does a large adsorbed molecule, far too high. The values on a finer k-mesh are single points on the same structures. VASP 6.6.1 repeated r²SCAN+rVV10's single points, with its own PAW datasets and a cutoff of 600 eV.", "search": "Paths were searched with the potential PET-MAD (PET-MAD-S 1.6, learned from r²SCAN without spin), with D3(BJ) added. From 8 choices of reacting atoms it relaxed 100 poses with the bonds half made, tried to climb from 10 of them to saddles, and drove the bonds from 10 other starts, and found 11 paths, repeats included. The choices were of these sorts: the group's H moves to a surface As atom that is three or more bonds from its site, and its As atom bonds to a surface As atom that is bonded to its site; the group's H moves to a surface As atom that is bonded to its site, and its As atom bonds to a surface As atom that is bonded to its site; the group's H moves to a surface In atom that is three or more bonds from its site, and its As atom bonds to a surface As atom that is bonded to its site. 3 of the lowest paths were then tried in DFT. The record gives one that runs downhill from the gas if there is one, and otherwise the lowest, preferring those without side reactions. Each saddle has a negative curvature in DFT, and was followed down on both sides. A lower path, or another reaction altogether, may exist.", "zero_point_terms": "They are harmonic, from the vibrations of 14 atoms at and around the reacting bonds, with all the others held. Each is for r²SCAN+rVV10's own states, and needn't suit a method whose value is between others.", "warnings": "The optimiser's points go through the program's interface for dynamics, which can warn of a trajectory's energy whenever the search jumps to an unrelated structure. A real change of electronic state at a given structure shows against its single point, and is then listed as a doubt."}, "known_errors": ["This sort of step missed our check against measurements. Against a barrier that we estimated from the measured lifetime of SiH₃ on Si(001) and an assumed prefactor, with zero-point terms added and the lowest of our mechanisms, r²SCAN+rVV10 was 0.34 eV too low (36% of its size). On the same structures the error was 0.34 eV (37%) in HSE06-D3(BJ), 0.53 eV (56%) in rev-vdW-DF2, 0.40 eV (43%) in RPBE.", "In 94 random steps of this kind, a second search with two to four times the tries found a path more than 0.1 eV lower, or one with no barrier, in 6, where barriers averaged 1.0 eV. Six slower ones hadn't ended, and neither search can find a mechanism that wasn't among its routes.", "On our structures, mostly of non-metals, VASP's single points repeated 133 of r²SCAN+rVV10's barriers to 0.008 eV on average (1% of their mean size), and 159 reaction energies to 0.012 eV (1%). A finer k-mesh moved such values by under 0.01 eV on average (under 1%), and by 0.17 eV at most.", "Energies are electronic ones, extrapolated to no smearing, with no zero-point, thermal or entropy terms and no spin–orbit coupling. They hold for this slab and coverage, and the slab's size wasn't varied for this case."], "doubts": ["Some of these results are doubtful; see the notes after them."], "reacting_bonds": {"site_and_mechanism": "the group's H moves to a surface As atom that is three or more bonds from its site", "bonds_to_form": ["H75–As10"], "bonds_to_break": ["As74–H75"]}, "outcome": "One saddle was found on the path.", "values": [{"quantity": "barrier", "definition": "The energy of the saddle less that of the surface before the step. The path itself starts 0.55 eV above the latter, and no barrier between those two was calculated.", "eV": {"r²SCAN+rVV10": 1.19, "HSE06-D3(BJ)": 1.24, "rev-vdW-DF2": 1.09, "RPBE": 1.29, "ωB97M-V": 1.71, "r²SCAN+rVV10 on a finer k-mesh": 1.19, "r²SCAN+rVV10 in VASP": 1.18}, "agreement": "The slab's 4 methods with dispersion span 0.62 eV, or 52% of r²SCAN+rVV10's value.", "zero_point_term_to_add_eV": {"r²SCAN+rVV10": -0.06}}, {"quantity": "reverse barrier", "definition": "The energy of the saddle less that of the path's end.", "eV": {"r²SCAN+rVV10": 0.32, "HSE06-D3(BJ)": 0.35, "rev-vdW-DF2": 0.3, "RPBE": 0.42, "ωB97M-V": 0.63, "r²SCAN+rVV10 on a finer k-mesh": 0.31, "r²SCAN+rVV10 in VASP": 0.31}, "agreement": "The slab's 4 methods with dispersion span 0.33 eV, or 103% of r²SCAN+rVV10's value."}, {"quantity": "reaction energy", "definition": "The energy of the path's end less that of the surface before the step. It's negative where the step releases energy. The product is the minimum in which this path ends, and may not be the lowest.", "eV": {"r²SCAN+rVV10": 0.88, "HSE06-D3(BJ)": 0.89, "rev-vdW-DF2": 0.79, "RPBE": 0.87, "ωB97M-V": 1.08, "r²SCAN+rVV10 on a finer k-mesh": 0.88, "r²SCAN+rVV10 in VASP": 0.87}, "agreement": "The slab's 4 methods with dispersion agree on the sign, and span 0.29 eV, or 33% of r²SCAN+rVV10's value. RPBE, without dispersion, has the same sign as r²SCAN+rVV10."}, {"quantity": "reaction energy to the lowest product found", "definition": "The same equation's energy, to the lowest product of a separate search over sites and conformers, which was built by rule and relaxed by DFT. No path to that product was calculated. This case's series take this value. Its route or site, before it relaxed: with the group's As atom in the trough, on three atoms of the surface. In it In2 is bonded to H75, As10, As14 and As11; In8 is bonded to As20, As5, As74 and As4; In9 is bonded to As5, As6 and As21; As11 is bonded to As74, In23, In3 and In2; As74 is bonded to H76, As11 and In8; H75 is bonded to In2.", "eV": {"r²SCAN+rVV10": 0.35, "HSE06-D3(BJ)": 0.36, "rev-vdW-DF2": 0.3, "RPBE": 0.4, "ωB97M-V": 0.46, "r²SCAN+rVV10 on a finer k-mesh": 0.35, "r²SCAN+rVV10 in VASP": 0.34}, "agreement": "The slab's 4 methods with dispersion agree on the sign, and span 0.16 eV, or 46% of r²SCAN+rVV10's value. RPBE, without dispersion, has the same sign as r²SCAN+rVV10."}], "rate_constants": {"about": "log₁₀ of rates in s⁻¹ over one saddle at one site, by harmonic transition-state theory. Each takes its method's energies, and r²SCAN+rVV10's quantum vibrations of the atoms that the zero-point terms cover, with those under 50 cm⁻¹ raised to that. The spread is that of the methods with dispersion. It isn't the whole error, since tunnelling, other paths, anharmonic motion and the other atoms' entropy are left out. None is given where a barrier is too low for the theory, or from a molecule that the method binds by under 3kT. They haven't been checked against measurements, and aren't rates of growth or etching.", "tables": [{"of": "From the surface before the step over the saddle.", "rates": [{"celsius": 400, "log10_per_second": {"r²SCAN+rVV10": 3.0, "HSE06-D3(BJ)": 2.7, "rev-vdW-DF2": 3.8, "RPBE": 2.3, "ωB97M-V": -0.8}, "spread_in_decades": 4.6}, {"celsius": 550, "log10_per_second": {"r²SCAN+rVV10": 4.6, "HSE06-D3(BJ)": 4.3, "rev-vdW-DF2": 5.2, "RPBE": 4.0, "ωB97M-V": 1.4}, "spread_in_decades": 3.8}, {"celsius": 700, "log10_per_second": {"r²SCAN+rVV10": 5.7, "HSE06-D3(BJ)": 5.4, "rev-vdW-DF2": 6.2, "RPBE": 5.1, "ωB97M-V": 3.0}, "spread_in_decades": 3.2}]}]}, "states": {"about": "All of these are r²SCAN+rVV10's, unless a key names another method. An atom's number is its place in the cell, and a bonded neighbour is any atom within about 1.3 times the sum of the covalent radii, which at a saddle can be a mere contact. Energies count from the surface before the step, with any arriving gas far away. An imaginary wavenumber is from DFT's curvature along a direction that the optimiser's model gave, so its size is a lower limit. Stiff vibrations are the harmonic ones above 1300 cm⁻¹, of the atoms around the reacting bonds alone. A slab's gap and edges are those of the whole thin slab at its k-points, surface states and underside included, so they aren't the material's own. Those points omit Γ, so they can overstate even the slab's gap, and serve only to compare states. The dipole is the whole cell's, and is positive where its positive end is on top.", "in_order": [{"state": "the surface before the step", "is": "a minimum", "energy_eV": 0.0, "lengths_Å": {"H75–As10": 4.29, "As74–H75": 1.52}, "stiff_vibrations_per_cm": [2145, 2160, 2179], "bonded_neighbours_Å": {"As4": "H73 1.51, In7 2.63, In16 2.66, In8 2.76", "In8": "As74 2.63, As5 2.64, As20 2.66, As4 2.76", "As10": "In1 2.60, In2 2.61, In22 2.66", "As74": "H75 1.52, H76 1.52, In8 2.63", "H75": "As74 1.52"}, "bader_charges_e": {"As4": -0.35, "In8": 0.79, "As10": -0.66, "As74": 0.27, "H75": -0.26}, "gap_eV": {"r²SCAN+rVV10": 1.81, "HSE06-D3(BJ)": 2.16}, "band_edges_from_the_vacuum_eV": {"r²SCAN+rVV10": {"highest_filled": -5.37, "lowest_empty": -3.56}, "HSE06-D3(BJ)": {"highest_filled": -5.54, "lowest_empty": -3.38}}, "dipole_e_Å": 0.09}, {"state": "the path's start", "is": "a minimum", "energy_eV": 0.55, "lengths_Å": {"H75–As10": 3.7, "As74–H75": 1.52}, "other_bonds_since_the_reactants": "In7–As74 formed"}, {"state": "the saddle", "is": "a saddle", "energy_eV": 1.19, "lengths_Å": {"H75–As10": 1.69, "As74–H75": 1.97}, "angles_deg": {"As74–H75–As10": 152}, "imaginary_wavenumber_per_cm": 329, "stiff_vibrations_per_cm": [2167, 2185], "bonded_neighbours_Å": {"As4": "H73 1.51, In16 2.57, In8 2.66, In7 2.66", "In8": "As4 2.66, As5 2.68, As20 2.69, As74 2.82", "As10": "H75 1.69, In2 2.62, In1 2.62, In22 2.72", "As74": "H76 1.52, H75 1.97, In7 2.82, In8 2.82", "H75": "As10 1.69, As74 1.97"}, "bader_charges_e": {"As4": -0.36, "In8": 0.79, "As10": -0.57, "As74": -0.15, "H75": -0.04}, "gap_eV": {"r²SCAN+rVV10": 1.28, "HSE06-D3(BJ)": 1.58}, "dipole_e_Å": 0.18, "other_bonds_since_the_reactants": "In7–As74 formed"}, {"state": "the path's end", "is": "a minimum", "energy_eV": 0.88, "lengths_Å": {"H75–As10": 1.51, "As74–H75": 3.25}, "bonded_neighbours_Å": {"As4": "H73 1.51, In16 2.53, In7 2.67, In8 2.67", "In8": "As4 2.67, As20 2.70, As5 2.73, As74 2.74", "As10": "H75 1.51, In1 2.64, In2 2.64, In22 2.71", "As74": "H76 1.52, In8 2.74, In7 2.74", "H75": "As10 1.51"}, "bader_charges_e": {"As4": -0.39, "In8": 0.77, "As10": -0.4, "As74": -0.18, "H75": -0.18}, "gap_eV": {"r²SCAN+rVV10": 1.5, "HSE06-D3(BJ)": 1.86}, "dipole_e_Å": 0.04, "other_bonds_since_the_reactants": "In7–As74 formed"}]}, "structures": {"about": "Positions in Å of the reacting groups and the atoms that hold them, with the vacuum along +z. The slab is periodic in its plane, so two bonded atoms may be printed a cell apart. The minima and saddles are r²SCAN+rVV10's.", "the path's start": "In1 -0.03 11.65 15.52; In2 4.33 11.65 15.52; As4 2.15 4.28 15.53; As5 6.43 4.29 16.40; In7 0.01 5.79 15.97; In8 4.29 5.79 15.97; As10 2.15 10.44 16.24; In16 2.15 2.68 13.51; As20 4.28 7.50 13.94; In22 2.15 9.08 13.95; H73 2.15 3.41 16.76; As74 2.15 6.75 17.64; H75 2.15 7.76 18.79; H76 2.15 7.88 16.63", "the saddle": "In1 -0.17 11.67 15.54; In2 4.47 11.67 15.54; As4 2.15 4.27 15.65; As5 6.38 4.37 16.41; In7 0.10 5.90 16.10; In8 4.21 5.90 16.10; As10 2.15 10.56 16.04; In16 2.15 2.68 13.63; As20 4.29 7.47 13.91; In22 2.15 9.02 13.81; H73 2.15 3.38 16.87; As74 2.15 7.30 17.44; H75 2.15 9.23 17.08; H76 2.15 7.54 15.94", "the path's end": "In1 -0.29 11.76 15.49; In2 4.59 11.76 15.49; As4 2.15 4.18 15.60; As5 6.32 4.41 16.41; In7 0.23 5.94 16.19; In8 4.07 5.94 16.19; As10 2.15 10.78 15.76; In16 2.15 2.65 13.59; As20 4.27 7.46 13.97; In22 2.15 8.97 13.75; H73 2.15 3.28 16.82; As74 2.15 6.74 17.96; H75 2.15 9.83 16.94; H76 2.15 8.23 17.63"}, "notes_on_the_results": {"doubts": ["As relaxed, the path's start differs from the surface as it was built and described: it has gained 1 In–As bond.", "The path's start lies 0.55 eV above the surface before the step. No path up to it was converged, so a higher saddle may lie there."]}, "run_times": ["relaxations with the learned potential PET-MAD and D3(BJ) (76 atoms): 22 s on 8 vCPUs (Intel Xeon).", "search for the step's paths with the learned potential PET-MAD and D3(BJ) (76 atoms): 1,568 s on 16 vCPUs (AMD EPYC).", "r²SCAN+rVV10 relaxation in our DFT code, with the learned potential PET-MAD choosing the steps, 9 runs (76 atoms): 72 to 664 s each on 16 vCPUs (AMD EPYC, AMD EPYC 9755, Intel Xeon).", "r²SCAN+rVV10 single point in our DFT code, with a search for lower electronic states, 13 runs (76 atoms): 114 to 300 s each on 16 vCPUs (AMD EPYC, AMD EPYC 9755, Intel Xeon, Intel Xeon 6975P-C).", "r²SCAN+rVV10 search for saddles and their ends in our DFT code, with the learned potential PET-MAD choosing the steps (76 atoms): 7,172 s on 16 vCPUs (Intel Xeon).", "search for the lowest product with the learned potential PET-MAD and D3(BJ) (76 atoms): 256 s on 16 vCPUs (AMD EPYC).", "rev-vdW-DF2 single point in our DFT code, with a search for lower electronic states, 4 runs (76 atoms): 125 to 170 s each on 16 vCPUs (AMD EPYC 9755, Intel Xeon, Intel Xeon 6975P-C).", "RPBE single point in our DFT code, with a search for lower electronic states, 4 runs (76 atoms): 77 to 164 s each on 16 vCPUs (AMD EPYC, AMD EPYC 9755, Intel Xeon 6975P-C).", "HSE06-D3(BJ) single point in our DFT code, with a search for lower electronic states, 4 runs (76 atoms): 24 to 29 s each on one H100.", "ωB97M-V single point in our DFT code, with a search for lower electronic states, 4 runs (76 atoms): 70 to 83 s each on one H100.", "r²SCAN+rVV10 single point in our DFT code, with a search for lower electronic states, 4 runs (76 atoms): 177 to 383 s each on 32 vCPUs (AMD EPYC, AMD EPYC 9755).", "r²SCAN+rVV10 force constants by finite differences in our DFT code, 2 runs (76 atoms): 1,299 to 3,055 s each on 16 vCPUs (AMD EPYC, Intel Xeon)."]}